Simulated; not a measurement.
{"formula": "Mn(OH)Cl", "space_group": "Pnma", "property": "band gap and magnetic moments under pressure", "method": {"name": "r²SCAN+U+rVV10 (U = 1.7 eV on Mn), from cells of slightly less and more volume with the shape and atoms relaxed, at 0 K", "program": "dft", "known_error": "In our tests of r²SCAN on nine mostly stiff crystals without moments, the gap's dE/d ln V was on average 1.0 eV from the measured one and its dE/dP 7 meV per GPa, though a soft crystal's error per GPa can be many times that, and those tests say nothing of a magnet's slopes."}, "notes": ["Its molecules, chains or layers are only weakly bound to one another, so the modulus, and any slope per GPa, is rough.", "The remaining notes are on the crystal's structure and ground state.", "In our tests on oxides of divalent Mn or Ni, the gap in r²SCAN with a U was mostly too narrow, by up to 1.8 eV.", "r²SCAN+U+rVV10 can choose the wrong magnetic order, or give one to a crystal that really has none."], "values": {"gap_slope_with_pressure_meV_per_GPa": 48.8, "gap_slope_with_log_volume_eV": -1.86, "least_direct_gap_slope_with_log_volume_eV": -2.04, "log_moment_slope_with_log_volume": 0.04, "hydrostatic_bulk_modulus_GPa": 38.0}, "structure": {"cell": {"a": 6.005, "b": 3.514, "c": 10.655}, "sites": [["Mn", "4c", 0.2246, 0.25, 0.0139], ["O", "4c", 0.4173, 0.25, 0.5929], ["H", "4c", 0.4296, 0.25, 0.6834], ["Cl", "4c", 0.0863, 0.25, 0.3616]], "relaxed_in": "r²SCAN+U+rVV10 (U = 1.7 eV on Mn)", "starting_structure": "a calculated one from the Open Quantum Materials Database"}, "ground_state": {"method": "r²SCAN+U+rVV10", "program": "dft", "energy_above_hull_meV_per_atom": 0, "band_gap_eV": 3.8, "magnetic_order": "antiferromagnetic"}, "notes_on_the_results": {"notes": ["With 2% less and more volume (steps of 0.02 in ln V), and the shape and atoms relaxed, in the same magnetic order, the pressure changes by +0.81 and −0.71 GPa, which is a bulk modulus of 38.0 GPa. Each 1% of volume changes a by 0.27%, b by 0.12% and c by 0.61%.", "The r²SCAN+U+rVV10 gap changes by +38 meV when squeezed and by −36 meV when stretched, so dE/d ln V is −1.86 eV and dE/dP is 48.8 meV per GPa.", "The least direct gap changes by +42 meV when squeezed and by −39 meV when stretched, so its dE/d ln V is −2.04 eV and its dE/dP is 53.6 meV per GPa.", "The integral of the spin density's size, which is 1.22 μB per atom, changes by −0.08% when squeezed and by +0.08% when stretched, so d ln m/d ln V is 0.04."]}, "run_times": {"this_property": ["r²SCAN+U+rVV10 relaxation in a fixed cell, 7 runs (32 atoms, 90 k-points, spin-polarised): from 26 s (1 step) to 57 s (5 steps) on 16 vCPUs (AMD EPYC), summing to 4.9 min.", "r²SCAN+U+rVV10 single point with band energies, 3 runs (32 atoms, 90 k-points, bands at 38 k-points, spin-polarised): 27 to 43 s each on 16 vCPUs (AMD EPYC), summing to 99 s.", "Together these used 1.7 vCPU-hours."]}}